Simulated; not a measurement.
{"formula": "C7H8CuN4S2", "space_group": "P-1", "property": "electric field gradients and quadrupole couplings", "method": {"name": "r²SCAN+rVV10", "program": "dft", "known_error": "In our tests on 74 crystals, none a known magnet or with a U, 83 quadrupole couplings lay typically 10% from the measured ones, but small ones can be far off, and in four salts with nearly degenerate d orbitals Fe's Mössbauer splittings were mostly 1.6 to 3 times too large."}, "notes": ["The gradients are for atoms at rest. Vzz is the tensor's principal value of largest size. A coupling is the size of eQVzz/h, for the isotope's tabulated quadrupole moment Q (Stone, IAEA, INDC(NDS)-0833, 2021). A site's number counts its element's sites in the structure's order.", "The gradients are those of the magnetic state, whose order, uneven filling of the orbitals or slight distortion can give a site a gradient or an asymmetry that the structure's symmetry forbids. Where it makes a site's atoms differ, the largest is given. An NQR line leaves out the hyperfine field of that order, which would split it.", "Our tests had no ²H, and no ¹⁴N in a molecule. Where water or a CH₃, NH₃ or NH₄ group turns, a measured coupling is an average, and can be far smaller.", "The remaining notes are on the crystal's structure and ground state.", "Without a U, the gap in r²SCAN+rVV10 of a compound with moments on an open d shell can be several times too narrow.", "r²SCAN+rVV10 can choose the wrong magnetic order, or give one to a crystal that really has none."], "caution": "Some of these results are doubtful; see the notes after them.", "values": {"sites": {"Cu": {"Vzz_1e21_V_per_m2": -4.93, "asymmetry": 0.94, "Vzz_axis": "at 90° to its shortest bond (to N)", "isotope": "63Cu", "quadrupole_coupling_size_MHz": 26.2, "highest_NQR_line_MHz": 14.9}, "C1": {"Vzz_1e21_V_per_m2": 2.45, "asymmetry": 0.36}, "C2": {"Vzz_1e21_V_per_m2": 3.16, "asymmetry": 0.77}, "C3": {"Vzz_1e21_V_per_m2": 1.96, "asymmetry": 0.88}, "C4": {"Vzz_1e21_V_per_m2": -2.43, "asymmetry": 0.89}, "C5": {"Vzz_1e21_V_per_m2": 2.94, "asymmetry": 0.12}, "C6": {"Vzz_1e21_V_per_m2": 2.98, "asymmetry": 0.17}, "C7": {"Vzz_1e21_V_per_m2": 3.93, "asymmetry": 0.03}, "N1": {"Vzz_1e21_V_per_m2": 7.88, "asymmetry": 0.42, "isotope": "14N", "quadrupole_coupling_size_MHz": 3.9, "highest_NQR_line_MHz": 3.33}, "N2": {"Vzz_1e21_V_per_m2": -6.83, "asymmetry": 0.24, "isotope": "14N", "quadrupole_coupling_size_MHz": 3.37, "highest_NQR_line_MHz": 2.73}, "N3": {"Vzz_1e21_V_per_m2": -5.61, "asymmetry": 0.07, "isotope": "14N", "quadrupole_coupling_size_MHz": 2.77, "highest_NQR_line_MHz": 2.13}, "N4": {"Vzz_1e21_V_per_m2": -7.03, "asymmetry": 0.34, "isotope": "14N", "quadrupole_coupling_size_MHz": 3.47, "highest_NQR_line_MHz": 2.9}, "H1": {"Vzz_1e21_V_per_m2": 2.95, "asymmetry": 0.21, "isotope": "2H", "quadrupole_coupling_size_MHz": 0.204, "highest_NQR_line_MHz": 0.163}, "H2": {"Vzz_1e21_V_per_m2": 2.84, "asymmetry": 0.06, "isotope": "2H", "quadrupole_coupling_size_MHz": 0.196, "highest_NQR_line_MHz": 0.15}, "H3": {"Vzz_1e21_V_per_m2": 3.67, "asymmetry": 0.16, "isotope": "2H", "quadrupole_coupling_size_MHz": 0.253, "highest_NQR_line_MHz": 0.2}, "H4": {"Vzz_1e21_V_per_m2": 2.7, "asymmetry": 0.1, "isotope": "2H", "quadrupole_coupling_size_MHz": 0.187, "highest_NQR_line_MHz": 0.145}, "H5": {"Vzz_1e21_V_per_m2": 2.9, "asymmetry": 0.06, "isotope": "2H", "quadrupole_coupling_size_MHz": 0.2, "highest_NQR_line_MHz": 0.153}, "H6": {"Vzz_1e21_V_per_m2": 2.15, "asymmetry": 0.06, "isotope": "2H", "quadrupole_coupling_size_MHz": 0.148, "highest_NQR_line_MHz": 0.114}, "H7": {"Vzz_1e21_V_per_m2": 2.8, "asymmetry": 0.07, "isotope": "2H", "quadrupole_coupling_size_MHz": 0.194, "highest_NQR_line_MHz": 0.148}, "H8": {"Vzz_1e21_V_per_m2": 2.74, "asymmetry": 0.05, "isotope": "2H", "quadrupole_coupling_size_MHz": 0.189, "highest_NQR_line_MHz": 0.144}, "S1": {"Vzz_1e21_V_per_m2": 18.5, "asymmetry": 0.21, "isotope": "33S", "quadrupole_coupling_size_MHz": 31.0, "highest_NQR_line_MHz": 15.6}, "S2": {"Vzz_1e21_V_per_m2": 15.3, "asymmetry": 0.94, "isotope": "33S", "quadrupole_coupling_size_MHz": 25.6, "highest_NQR_line_MHz": 14.6}}}, "structure": {"cell": {"a": 7.221, "b": 8.309, "c": 8.805, "alpha": 110.48, "beta": 91.15, "gamma": 106.84}, "sites": [["Cu", "2i", 0.0438, 0.3368, 0.0658], ["C", "2i", 0.1044, 0.2589, 0.714], ["C", "2i", 0.1897, 0.7807, 0.6854], ["C", "2i", 0.2096, 0.0091, 0.1185], ["C", "2i", 0.2527, -0.0179, 0.9543], ["C", "2i", 0.3289, 0.9024, 0.638], ["C", "2i", 0.392, 0.1119, 0.9154], ["C", "2i", 0.4311, 0.0708, 0.7552], ["N", "2i", 0.0329, 0.8886, 0.2869], ["N", "2i", 0.0826, 0.8738, 0.138], ["N", "2i", 0.1516, 0.819, 0.8388], ["N", "2i", 0.1684, 0.2529, 0.5718], ["H", "2i", 0.1191, 0.1342, 0.4718], ["H", "2i", 0.1061, 0.6483, 0.5973], ["H", "2i", 0.271, 0.36, 0.5628], ["H", "2i", 0.2786, 0.1373, 0.219], ["H", "2i", 0.3525, 0.862, 0.511], ["H", "2i", 0.4268, 0.5227, 0.2162], ["H", "2i", 0.469, 0.2413, 0.0109], ["H", "2i", 0.4593, 0.8295, 0.2763], ["S", "2i", 0.2074, 0.453, 0.8892], ["S", "2i", 0.2673, 0.4912, 0.2919]], "relaxed_in": "r²SCAN+rVV10", "starting_structure": "a measured one from the Crystallography Open Database"}, "ground_state": {"method": "r²SCAN+rVV10", "program": "dft", "energy_above_hull_meV_per_atom": 217, "magnetic_order": "antiferromagnetic"}, "notes_on_the_results": {"notes": ["By Löwdin's projections, Cu's d orbitals hold 9.44 electrons, and dxy + dx²−y² − (dxz + dyz)/2 − dz² is −0.40, with z along the axis of Vzz. These counts move charge from anions to cations, so they compare only between sites with like neighbours, and to about 0.03 electron. A positive imbalance makes Vzz more positive, but uneven p orbitals, which aren't counted, often outweigh it.", "Where the asymmetry is near 1, Vzz's sign and axis say little."]}, "run_times": {"this_property": ["r²SCAN+rVV10 single point with electric field gradients (88 atoms, 48 k-points, spin-polarised): 3.0 min on 16 vCPUs (AMD EPYC).", "r²SCAN+rVV10 single point (88 atoms, 48 k-points, spin-polarised): 4.3 min on 16 vCPUs (AMD EPYC).", "Together these used 1.9 vCPU-hours."]}}